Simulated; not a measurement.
{"formula": "TlYVCl6", "space_group": "P-31c", "property": "effective masses", "method": {"name": "r²SCAN+U+rVV10 without spin–orbit coupling or phonons, as the bare bands' conductivity masses, averaged over each edge's carriers at 300 K", "program": "The DFT code and BoltzTraP2 26.3.1"}, "notes": ["A carrier's mass is the harmonic mean over directions.", "The distance to the next band is the least at one k-point, among the states within 0.1 eV of the edge.", "Spin–orbit coupling on its heavy atoms can change the masses markedly.", "The moments are held in their order, which a real crystal may have lost at 300 K. Another order, even of nearly the same energy, can halve or double a heavy mass.", "Values are capped at 50 mₑ. A heavier mass is only rough, and the interpolation's noise can make it far too light.", "These masses can depend strongly on the U, and with the same U two codes differed by a quarter in one of our tests. Real carriers in such a crystal may hop as small polarons, which are left out.", "Coordinates of k are in the reciprocal axes of the conventional cell.", "The remaining notes are on the crystal's structure and ground state.", "In our tests on five chlorides and bromides, the gap in r²SCAN with a U was up to 1.5 eV too narrow.", "With spin–orbit coupling a gap in r²SCAN+U+rVV10 is usually too narrow, so it needn't be nearer the real one than the gap without.", "r²SCAN+U+rVV10 can choose the wrong magnetic order, or give one to a crystal that really has none."], "caution": "Some of these results are doubtful; see the notes after them.", "structure": {"cell": {"a": 6.65, "c": 13.768}, "sites": [["Tl", "2b", 0, 0, 0], ["Y", "2c", "1/3", "2/3", 0.25], ["V", "2d", "2/3", "1/3", 0.25], ["Cl", "12i", 0.0156, 0.3767, 0.6432]], "relaxed_in": "r²SCAN+U+rVV10 (U = 1 eV on V)", "starting_structure": "a calculated one from the Alexandria database"}, "values": {"electron_mass_mₑ": 3.0, "electron_masses_by_direction_mₑ": {"in the ab plane": 3.0, "along c": 2.9}, "electron_density_of_states_mass_mₑ": 4.4, "effective_density_of_conduction_states_at_300_K_per_cm3": 2.3e+20, "conduction_bottom_at": "near k = (0.33, 0.33, 0.5)", "distance_to_the_next_conduction_band_of_its_spin_eV": 0.02, "hole_mass_mₑ": "over 50", "hole_masses_by_direction_mₑ": {"in the ab plane": 42, "along c": "over 50"}, "hole_density_of_states_mass_mₑ": 28, "effective_density_of_valence_states_at_300_K_per_cm3": 3.7e+21, "valence_top_at": "L", "distance_to_the_next_valence_band_of_its_spin_eV": 0.0}, "ground_state": {"method": "r²SCAN+U+rVV10", "program": "dft", "energy_above_hull_meV_per_atom": 41, "magnetic_order": "antiferromagnetic", "kind_of_order_is_decided_in_this_method": false}, "notes_on_the_results": {"notes": ["Holes, whose edge lies at L: 41.7 mₑ in the ab plane and 1100 along c, with a harmonic mean of 61. Their density-of-states mass, with all bands and valleys, is 27.8 mₑ. At the edge's own wavevector, the next band of its spin lies 0.02 eV lower. Among the states within 0.1 eV of the edge, that vertical distance falls to zero.", "HSE06 puts the conduction bottom at M, so the electrons' masses may differ from these.", "HSE06 puts the valence top at M, so the holes' masses may differ from these.", "The remaining notes are on the crystal's structure and ground state.", "The magnetic order is undecided, since the lowest states are too close to rank with confidence.", "The gap depends on the order: in r²SCAN+U+rVV10 and on the same k-points, another state, with a net moment of 3.0 μB per formula unit, has a gap that is 0.12 eV narrower."], "on_the_method": {"known_error": "We have no test on magnets or on bands as narrow as its holes', whose masses depend strongly on the functional and the U, and whose real carriers often hop as small polarons."}}, "run_times": {"this_property": ["r²SCAN+U+rVV10 single point with band energies, 6 runs (18 atoms, 108 k-points, spin-polarised): from 23 s (bands at 2 k-points) to 4.7 min (bands at 320 k-points) on 16 vCPUs (Intel Xeon), summing to 11 min.", "BoltzTraP2, band interpolation and Boltzmann transport (18 atoms, 20 bands, 182 irreducible k-points): 12 s on 4 vCPUs (Intel Xeon).", "Together these used 3.0 vCPU-hours."]}}